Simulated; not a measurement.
{"formula": "Ca2P2S6", "space_group": "P2_1/c", "property": "electric field gradients and quadrupole couplings", "method": {"name": "r²SCAN", "program": "dft", "known_error": "In our tests on 74 crystals, 83 quadrupole couplings of various elements lay typically 10% from the measured ones, and within 25% four times in five, though small ones can be far off."}, "notes": ["The gradients are for atoms at rest. Vzz is the tensor's principal value of largest size. A coupling is the size of eQVzz/h, for the isotope's tabulated quadrupole moment Q (Stone, IAEA, INDC(NDS)-0833, 2021). A site's number counts its element's sites in the structure's order.", "The remaining notes are on the crystal's structure and ground state.", "The gap in r²SCAN is typically 20 to 30% too narrow, by our tests."], "caution": "Some of these results are doubtful; see the notes after them.", "structure": {"cell": {"a": 6.573, "b": 7.32, "c": 11.134, "beta": 124.06}, "sites": [["Ca", "4e", 0.213, 0.1192, 0.2523], ["P", "4e", 0.1354, 0.6086, 0.066], ["S", "4e", 0.0796, 0.1937, 0.9325], ["S", "4e", 0.2752, 0.6931, 0.9532], ["S", "4e", 0.3833, 0.0069, 0.7592]], "relaxed_in": "r²SCAN", "starting_structure": "a calculated one from the Materials Project"}, "values": {"sites": {"Ca": {"Vzz_1e21_V_per_m2": -1.2, "asymmetry": 0.5, "isotope": "43Ca", "quadrupole_coupling_size_MHz": 1.18, "highest_NQR_line_MHz": 0.247}, "P": {"Vzz_1e21_V_per_m2": 0.71, "asymmetry": 0.87}, "S1": {"Vzz_1e21_V_per_m2": 17.8, "asymmetry": 0.02, "Vzz_axis": "towards a neighbouring P", "isotope": "33S", "quadrupole_coupling_size_MHz": 29.9, "highest_NQR_line_MHz": 15.0}, "S2": {"Vzz_1e21_V_per_m2": 17.8, "asymmetry": 0.16, "Vzz_axis": "towards a neighbouring P", "isotope": "33S", "quadrupole_coupling_size_MHz": 29.9, "highest_NQR_line_MHz": 15.0}, "S3": {"Vzz_1e21_V_per_m2": 18.3, "asymmetry": 0.22, "Vzz_axis": "towards a neighbouring P", "isotope": "33S", "quadrupole_coupling_size_MHz": 30.7, "highest_NQR_line_MHz": 15.5}}}, "ground_state": {"method": "r²SCAN", "program": "dft", "energy_above_hull_meV_per_atom": 0, "magnetic_order": "none"}, "notes_on_the_results": {"notes": ["By Löwdin's projections, S1's p orbital along the axis of Vzz holds 1.19 electrons, and the two across it 1.73 each on average; S2's p orbital along the axis of Vzz holds 1.18 electrons, and the two across it 1.73 each on average; S3's p orbital along the axis of Vzz holds 1.18 electrons, and the two across it 1.73 each on average. These counts move charge from anions to cations, so they compare only between sites with like neighbours, and to about 0.03 electron. They can explain a change of tens of percent in a gradient, but no smaller one.", "Where the asymmetry is near 1, Vzz's sign and axis say little."]}, "run_times": {"this_property": ["r²SCAN single point with electric field gradients (20 atoms, 96 k-points): 4 s on 16 vCPUs (AMD EPYC).", "r²SCAN single point (20 atoms, 96 k-points): 9 s on 16 vCPUs (AMD EPYC).", "Together these used 3.5 vCPU-minutes."]}}